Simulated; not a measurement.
{"formula": "Sr4MgAu", "space_group": "P2_1/m", "property": "magnetic ground state among collinear orders", "method": {"name": "r²SCAN", "program": "dft", "known_error": "On metals with no moment on V to Ni or in an f shell in our tests, it told rightly whether a magnet has a net moment or is an antiferromagnet in 4 of 7, gave moments to 7 of 18 that have no magnetic order, and made weak magnets' moments several times too large. Its competing phases and elements may have used any of our builds. Put on one zero, their energies agreed within 0.13 meV per atom in nine of ten, but about one magnetic run in fifty ended in another state."}, "notes": ["The moments are spins alone, and a site's is that within a sphere whose radius is about 0.4 of its atom's shortest bond.", "The values with spin–orbit coupling rest on a further run, with no atom moved and the spins started along c. All the others leave it out.", "The polarisation is averaged over about 0.1 eV."], "caution": "Some of these results are doubtful; see the notes after them.", "values": {"magnetic_order": "ferromagnetic", "kind_of_order_is_decided_in_this_method": false, "net_moment_μB_per_formula_unit": 0.28, "magnetisation_T": 0.014, "site_moments_μB": {"Mg": 0.06}, "spin_polarisation_at_fermi_level_percent": 2, "with_spin_orbit": {"net_spin_moment_μB_per_formula_unit": 0.12}, "without_it_on_the_same_k_points": {"net_spin_moment_μB_per_formula_unit": 0.07}, "list_of_orders": [{"order": "parallel spins", "energy_meV_per_magnetic_atom": 0}, {"order": "no moments", "energy_meV_per_magnetic_atom": 18.6}]}, "structure": {"cell": {"a": 6.389, "b": 8.218, "c": 9.465, "beta": 101.62}, "sites": [["Sr", "2e", 0.1192, 0.25, 0.0556], ["Sr", "2e", 0.7838, 0.25, 0.6376], ["Sr", "4f", 0.3403, 0.5145, 0.7611], ["Mg", "2e", 0.2212, 0.25, 0.4299], ["Au", "2e", 0.6111, 0.25, 0.9603]], "relaxed_in": "r²SCAN", "starting_structure": "a calculated one from the Alexandria database"}, "ground_state": {"method": "r²SCAN", "program": "dft", "energy_above_hull_meV_per_atom": 67}, "notes_on_the_results": {"notes": ["By their coarse meshes of k-points, the list's energies can be several meV off.", "The magnetic order is undecided, since no order with opposed spins was tried. The values are for parallel spins. DFT often gives a metal weak moments that the real one lacks, so this one's may not be real.", "This is the lowest state found from two collinear starts. The list's distances and energies, per Mg, are from rougher runs with fewer k-points, on the structure relaxed from parallel spins. With the two compared states relaxed and with the full k-points, the best other state lies 13.6 meV per Mg higher. Most of the moment lies outside the spheres of the atoms that count as magnetic, so these energies aren't couplings between those atoms' spins.", "Its states at the Fermi level have no value with spin–orbit coupling, since the ground state and the further runs with it and without it don't all have the same net moment, which may or may not be the coupling's doing."]}}